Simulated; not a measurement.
{"property": "core-level binding energies and their shifts (XPS)", "surface": "hydroxylated monoclinic HfO₂(-111), with 2.3 terminal OH and 2.3 bridging OH per nm²", "species": "SiH2 (silylene), adsorbed whole. Its Si is bonded to 1 Hf and 1 O of the surface.", "structure_from": "r²SCAN+rVV10 in our DFT code relaxed it, after a search with a learned potential. It's the lowest structure found in which the adsorbate stays whole, and its reactions, which may lead lower, weren't searched for. In that functional it lies at -2.65 eV from the clean slab and the free adsorbate.", "series": ["Core levels after adsorption of SiHx on hydroxylated monoclinic HfO₂(-111), with 2.3 terminal OH and 2.3 bridging OH per nm², changing the number of H", "Core levels after adsorption of SiH2 on hydroxylated crystalline oxides, changing the oxide", "Core levels after adsorption of SiH2 on the metals, nitrides and oxides that meet in selective deposition, changing the surface", "Core levels after adsorption of SiH2 on monoclinic HfO₂(-111), changing how the surface is ended"], "slab": "The slab was cut from the bulk crystal, with 3 trilayers, of which the lowest is held. Water was split on it, at places that were sought with the learned potential PET-MAD and ranked in r²SCAN+rVV10. Its back has the same ending, which is held too. Here its cell has 14 H, 78 O, 36 Hf and Si in all, on 1.31 nm², which makes 0.76 of the added species per nm². A terminal OH can lean over to bridge two Hf at almost no change of energy, so an adsorbate can move it. On the like face of ZrO₂ every OH is bridging.", "definition": "A binding energy is the energy that takes one electron out of that atom's core shell, with the other electrons relaxed and the nuclei held, as in the main line of an X-ray photoelectron spectrum (XPS). It counts from the clean face's vacuum level, with the substrate's own lines held where they are on the clean face, as spectra are aligned in practice. A measured spectrum counts from the sample's Fermi level, and so lies several eV lower, so it's the distances between the lines here, the substrate's included, that compare with one. A shift is this line less the other, so that a positive one is a higher binding energy. Its initial-state part is the change in the depth of the shell's Kohn–Sham level without a hole, and its final-state part is the rest, which is negative where the hole is better screened. Satellites, multiplets and vibrations are left out.", "method": "Plane-wave PAW DFT in VASP 6.6.1, in r²SCAN, HSE06 and PBEsol, all on that one structure, with a cutoff of 450 eV, real-space projectors, Gaussian smearing of 0.05 eV, the Γ point, and the Coulomb kernel cut off across the vacuum. The PAW files are H, O, Hf_sv_GW and Si_GW. Each energy is the difference of two self-consistent total energies, with and without the hole (ΔSCF). The hole is spherical and has no spin, and the rest of the core is frozen. The runs have no spin. The electron leaves the slab. Our own classical correction turns the thin slab, with a hole in every cell, into a thick solid with one hole. It treats the hole as a charge in a layered dielectric (after Komsa and Pasquarello, Phys. Rev. Lett. 110, 095505, 2013), whose permittivity is the slab's own answer to a field in r²SCAN. With a hole the bands' fillings are held, with few or no empty bands, so VASP's warnings of too few bands and of their order are expected. The energy is minimised until a step gains under 3 meV, or for at most 16 steps (twice, if those still gain over 30), in PBEsol from the ground state's orbitals, and then in each other functional from the last one's. That aims at the state which grows out of the ground state, though where the hole pulls an empty level down, electrons can drift into it. Charges are Bader's, from critic2, and count the hole's own. They're only a rough guide to a shift, since a hole makes its atom's basin swell, and the border between two atoms of one element moves easily. So a species' gain of Bader electrons overstates what the hole draws from the slab, most of all where its atom is bonded to the surface. A bond here is a distance within about 0.4 Å of the sum of two covalent radii.", "scale": "The calculation gives only differences, so each functional is made to match one measured line of each element, which no shift depends on: Si 2p3/2 at 107.1 eV in SiH4 gas (our estimate from the 107.3 eV that Ozaki et al., 2016 give for Si 2p, which we take for the doublet's centre); Hf 4f7/2 at 14.2 eV from the Fermi level in hafnium (as given by the X-Ray Data Booklet), with HSE06 made to match r²SCAN on HfCl4 gas instead; O 1s at 539.9 eV in H2O gas (as given by Ozaki et al., 2016). ", "known_errors": "Our lab check was on OH, water and small molecules on oxides, half of them on TiO₂. r²SCAN missed 14 measured shifts between two lines of one element in one sample by 0.30 eV on average, or 11% of their mean size (HSE06 by 0.31 eV and PBEsol by 0.29 eV), and by 1.1 at most, and had the right sign in 14 of the 14 of 0.2 eV or more. It missed 4 distances between lines of unlike elements by 0.34 eV on average, or 0.16% (HSE06 by 0.26 eV and PBEsol by 0.53 eV), and by 0.5 at most. That met our own marks. It had no case like this one, with such a species on this sort of substrate, so these values' errors may be larger. A transition metal's own line in a compound is less sure: r²SCAN missed 6 measured shifts of Ti, Cr, Fe and Co between gases by 0.45 eV on average, or 18% (HSE06 by 0.30 eV). The scale of Hf is set in a metallic crystal, and carries over to other materials less well. On such scales r²SCAN's binding energies of gases were off from measurements by -0.1 to +0.1 eV for Sn, -1.2 to -0.3 eV for Ti, -1.1 to -0.3 eV for Cr, +0.3 to +0.4 eV for Fe and +0.2 to +0.9 eV for Co (at most 0.3%), and no other element was tested. A distance between such a line and another element's has that error too, and shifts between like compounds should be surer. On the molecules by which we chose the PAW files, r²SCAN's shifts differed on average from those of all-electron PySCF, whose whole core relaxes, by 0.18 eV for Si (7%; 6 molecules; 0.11 eV in the final-state part alone), 0.04 eV for Hf (2%; 3 molecules; 0.25 eV in the final-state part alone) and 0.03 eV for O (2%; 8 molecules; 0.05 eV in the final-state part alone). In tests on a few insulators and semiconductors, a line moved by 0.03 eV on average and 0.16 at most with the holes twice as far apart, at the same coverage (21 holes, in PBEsol); by 0.03 eV on average and 0.10 at most with a thicker slab (9 holes, in PBEsol); by 0.01 eV on average and 0.08 at most with a finer k-mesh (15 holes, in PBEsol); by 0.03 eV on average and 0.13 at most with a cutoff of 600 eV and exact projectors (9 holes, in r²SCAN). Between our thin slabs of one compound, the distance of the substrate's own lines from each other varies by up to about 0.4 eV (0.7 in SrTiO₃). No shift of a surface species from a free molecule was checked against measurements, and such a one also has the error of the face's vacuum level. The lines are for this coverage, and include the field of the species in the other cells. In three PBEsol tests outside metals, a quarter of the coverage moved a line by 0.14 to 0.37 eV, or 14 to 27% of the species' change to the vacuum level. A line also depends on its structure: bonds 0.02 Å shorter moved one molecule's Hf 4f by 0.22 eV.", "substrate": {"about": "Its own lines are of a hole on one atom near the clean slab's middle, which is only 5 Å under its outermost atoms, moved by their initial-state shifts to the mean of that element's atoms there.", "binding_energy_eV": {"Hf 4f7/2": {"r²SCAN": 21.33, "HSE06": 21.31, "PBEsol": 20.97}, "O 1s": {"r²SCAN": 535.2, "HSE06": 535.2, "PBEsol": 535.35}}, "standard_deviation_of_those_atoms'_levels_in_r²SCAN_eV": {"Hf": 0.05, "O": 0.21}, "electronic_permittivity_in_the_slab's_middle_in_r²SCAN": 4.5, "change_of_the_vacuum_level_from_the_clean_face's_in_r²SCAN_eV": 0.07}, "lines": [{"line": "Si 2p3/2", "atom": "Si1", "which_is": "Si in SiH2, bonded to 2 H, and to O and Hf of the surface", "atoms_like_it_with_itself": 1, "bond_lengths_ang": {"H": [1.5, 1.51], "surface O": [1.81], "surface Hf": [2.79]}, "height_over_the_clean_face's_outermost_heavy_atom_ang": 0.8, "binding_energy_eV": {"r²SCAN": 104.9, "HSE06": 104.99, "PBEsol": 104.94}, "shifts": [{"from": "free SiH2's Si bonded to 2 H", "eV": {"r²SCAN": -3.38, "HSE06": -3.32, "PBEsol": -3.48}, "initial-state_part_in_r²SCAN_eV": -1.09, "final-state_part_in_r²SCAN_eV": -2.29}], "in_r²SCAN": {"bader_charge_without_and_with_the_hole_e": [1.6, 1.31], "species'_gain_of_bader_electrons_with_the_hole": 0.49, "correction_for_the_hole's_images_already_included_eV": 2.61}}, {"line": "Hf 4f7/2", "atom": "Hf2", "which_is": "surface Hf bonded to 6 O, and to Si of the species", "atoms_like_it_with_itself": 1, "bond_lengths_ang": {"O": [2.05, 2.12, 2.15, 2.16, 2.21, 2.28], "species Si": [2.79]}, "height_over_the_clean_face's_outermost_heavy_atom_ang": -1.5, "binding_energy_eV": {"r²SCAN": 20.93, "HSE06": 20.9, "PBEsol": 20.64}, "shifts": [{"from": "the substrate's own line", "eV": {"r²SCAN": -0.4, "HSE06": -0.41, "PBEsol": -0.33}, "initial-state_part_in_r²SCAN_eV": -0.33, "final-state_part_in_r²SCAN_eV": -0.07}], "in_r²SCAN": {"bader_charge_without_and_with_the_hole_e": [2.52, 2.51], "correction_for_the_hole's_images_already_included_eV": 2.35}}, {"line": "O 1s", "atom": "O3", "which_is": "surface O bonded to H and Hf, and to Si of the species", "atoms_like_it_with_itself": 1, "bond_lengths_ang": {"H": [0.96], "Hf": [2.2], "species Si": [1.81]}, "height_over_the_clean_face's_outermost_heavy_atom_ang": 0.2, "binding_energy_eV": {"r²SCAN": 537.82, "HSE06": 537.78, "PBEsol": 537.79}, "shifts": [{"from": "the substrate's own line", "eV": {"r²SCAN": 2.62, "HSE06": 2.59, "PBEsol": 2.44}, "initial-state_part_in_r²SCAN_eV": 1.37, "final-state_part_in_r²SCAN_eV": 1.25}], "in_r²SCAN": {"bader_charge_without_and_with_the_hole_e": [-1.46, -0.9], "correction_for_the_hole's_images_already_included_eV": 2.52}}], "agreement_of_the_functionals": {"shifts_whose_sign_they_agree_on": 3, "shifts_whose_sign_they_disagree_on": 0, "their_mean_span": "0.14 eV, or 6% of the shifts' mean size"}, "clean_face's_top_atoms'_binding_energies_in_r²SCAN_eV": ["O bonded to H and Hf, 0.0 Å deep: 535.96", "Hf bonded to 7 O, 1.9 Å deep: 21.28", "Hf bonded to 7 O, 2.2 Å deep: 21.59", "O bonded to H and 2 Hf, 0.6 Å deep: 536.22", "O bonded to 3 Hf, 1.3 Å deep: 534.75", "O bonded to 3 Hf, 1.2 Å deep: 535.15", "Hf bonded to 6 O, 1.9 Å deep: 21.52", "O bonded to 4 Hf, 2.8 Å deep: 535.51", "O bonded to 3 Hf, 2.0 Å deep: 534.75", "O bonded to 3 Hf, 1.7 Å deep: 535.11", "O bonded to 3 Hf, 3.2 Å deep: 535.19"], "structure": {"about": "In Å, with z along the outward normal. The atoms with lines are numbered, and the rest of the species and the slab's nearest atoms follow.", "cell_ang": [[11.87, 0.0, 0.0], [-4.945, 11.033, 0.0], [0.0, 0.0, 23.0]], "atoms": ["Si1 0.00 0.00 0.00", "Hf2 1.26 0.72 -2.38", "O3 -1.56 -0.62 -0.67", "H -0.60 0.82 1.11", "H 0.51 -1.22 0.71", "H -2.32 -0.20 -0.24", "O 2.54 2.28 -2.75", "O 2.25 -0.31 -3.95", "O -0.49 0.74 -3.63", "O 3.04 -0.10 -1.48", "Hf -1.68 -0.85 -2.86", "O 0.19 2.62 -2.03", "O 0.30 -1.35 -2.29", "H 3.53 0.61 -1.01", "O -2.82 0.98 -2.66", "O -3.64 -1.40 -2.51", "H -2.79 -3.32 -0.86", "Hf 3.99 -1.13 -3.06", "Hf 1.44 4.10 -2.77", "Hf -1.58 2.57 -3.07"]}, "run_times": ["the ground state of a slab in VASP, in PBEsol and then r²SCAN and then HSE06, with its answer to a field (129 atoms): 3,100 s on 16 vCPUs (AMD EPYC).", "a core hole of a slab in VASP, in PBEsol and then r²SCAN and then HSE06, 3 runs (129 atoms): 2,151 to 2,598 s each on 16 vCPUs (AMD EPYC)."]}